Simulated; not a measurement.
{"formula": "In15GaBi4", "space_group": "P4/mmm", "property": "Bader charges", "method": {"name": "r²SCAN+rVV10, with Bader's analysis of the density", "program": "our DFT code", "known_error": "In our tests on over 100 crystals, our DFT code's and VASP's mean charges of an element differed by 0.01 e in the median, and by about 0.3 e at most, in perchlorates, where our DFT code's match a calculation with all the electrons."}, "notes": ["Sites are numbered by element in the order of the structure's list, and are given only where an element's atoms differ by 0.05 e or more.", "A Bader charge is not an oxidation state: in a salt it's usually smaller, and in an alloy it also counts how the atoms share the space.", "Our own script averages the atoms' charges, and gives any maximum of the density on a bond between two like atoms of a non-metal or metalloid to those atoms.", "Electrons between the atoms, as in an electride, count as an atom's unless the density has a maximum there.", "The values leave out spin–orbit coupling."], "values": {"mean_charges_e": {"In": 0.09, "Ga": -0.1, "Bi": -0.3}, "charges_of_unlike_sites_e": {"In1": -0.03, "In2": 0.12, "In3": 0.06, "In4": 0.07, "In5": 0.1, "In6": 0.11}, "mean_basin_volumes_Å3": {"In": 25.8, "Ga": 22.3, "Bi": 32.1}}, "structure": {"cell": {"a": 4.999, "c": 21.533}, "sites": [["In", "1a", 0, 0, 0], ["In", "2e", 0, 0.5, 0.5], ["In", "2g", 0, 0, 0.1971], ["In", "2g", 0, 0, 0.3985], ["In", "4i", 0, 0.5, 0.0898], ["In", "4i", 0, 0.5, 0.2951], ["Ga", "1c", 0.5, 0.5, 0], ["Bi", "2h", 0.5, 0.5, 0.1875], ["Bi", "2h", 0.5, 0.5, 0.3957]], "relaxed_in": "r²SCAN+rVV10", "starting_structure": "a calculated one from the Alexandria database"}, "ground_state": {"method": "r²SCAN+rVV10", "program": "our DFT code", "energy_above_hull_meV_per_atom": 57, "magnetic_order": "none"}, "run_times": {"this_property": ["Our DFT code, r²SCAN+rVV10 single point with Bader charges (20 atoms, 392 k-points): 1.7 min on 16 vCPUs (Intel Xeon)."]}}